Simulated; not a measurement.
{"formula": "C5H8O5", "space_group": "C2", "property": "band gap under pressure", "method": {"name": "r²SCAN+rVV10, from cells of slightly less and more volume with the shape and atoms relaxed, at 0 K", "program": "dft", "known_error": "In our tests of r²SCAN on nine mostly stiff crystals without moments, the gap's dE/d ln V was on average 1.0 eV from the measured one and its dE/dP 7 meV per GPa, though a soft crystal's error per GPa can be many times that."}, "notes": ["Its molecules, chains or layers are only weakly bound to one another, so the modulus, and any slope per GPa, is rough.", "The remaining notes are on the crystal's structure and ground state.", "In a crystal of molecules, the gap in r²SCAN+rVV10 was typically 35 to 45% narrower than by G₀W₀ in our tests."], "values": {"gap_slope_with_pressure_meV_per_GPa": -109, "gap_slope_with_log_volume_eV": 1.65, "least_direct_gap_slope_with_log_volume_eV": 1.65, "hydrostatic_bulk_modulus_GPa": 15.2}, "structure": {"cell": {"a": 22.401, "b": 4.074, "c": 6.942, "beta": 100.18}, "sites": [["C", "4c", 0.0749, 0, 0.3446], ["C", "4c", 0.0868, 0.7012, 0.0627], ["C", "4c", 0.1045, 0.115, 0.5481], ["C", "4c", 0.1693, 0.2272, 0.5527], ["C", "4c", 0.202, 0.2994, 0.7556], ["H", "4c", 0.0339, 0.2858, 0.643], ["H", "4c", 0.0495, 0.5355, 0.0746], ["H", "4c", 0.0705, 0.9026, 0.9647], ["H", "4c", 0.1045, 0.899, 0.6427], ["H", "4c", 0.1237, 0.5714, 0.0138], ["H", "4c", 0.1707, 0.4417, 0.4596], ["H", "4c", 0.1953, 0.0348, 0.4953], ["H", "4c", 0.2336, 0.0722, 0.1047], ["O", "4c", 0.0224, 0.0552, 0.2719], ["O", "4c", 0.0715, 0.3753, 0.6106], ["O", "4c", 0.1122, 0.8287, 0.2549], ["O", "4c", 0.1914, 0.1553, 0.9012], ["O", "4c", 0.2442, 0.5243, 0.759]], "relaxed_in": "r²SCAN+rVV10", "starting_structure": "a measured one from the Crystallography Open Database"}, "ground_state": {"method": "r²SCAN+rVV10", "program": "dft", "energy_above_hull_meV_per_atom": 172, "band_gap_eV": 4.99, "magnetic_order": "none"}, "notes_on_the_results": {"notes": ["With 2% less and more volume (steps of 0.02 in ln V), and the shape and atoms relaxed, the pressure changes by +0.33 and −0.28 GPa, which is a bulk modulus of 15.2 GPa. Each 1% of volume changes a by 0.20%, b by 0.59% and c by 0.24%, and the angles too.", "The r²SCAN+rVV10 gap changes by −34 meV when squeezed and by +33 meV when stretched, so dE/d ln V is 1.65 eV and dE/dP is −109.2 meV per GPa.", "The gap stays direct, so the least direct gap has nearly the same slope."]}, "run_times": {"this_property": ["r²SCAN+rVV10 relaxation in a fixed cell, 9 runs (36 atoms, 144 k-points): from 25 s (1 step) to 92 s (9 steps) on 16 vCPUs, summing to 8.2 min.", "r²SCAN+rVV10 single point with band energies, 3 runs (36 atoms, 36 k-points, bands at 40 k-points): 9 to 14 s each on 16 vCPUs, summing to 36 s.", "Together these used 2.3 vCPU-hours."]}}